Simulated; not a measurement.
{"formula": "Sr2YRhO6", "space_group": "P2_1/c", "property": "Bader charges", "method": {"name": "r²SCAN, with Bader's analysis of the density", "program": "our DFT code", "known_error": "In our tests on over 100 crystals, our DFT code's and VASP's mean charges of an element differed by 0.01 e in the median, and by about 0.3 e at most, in perchlorates, where our DFT code's match a calculation with all the electrons."}, "notes": ["A Bader charge is not an oxidation state: in a salt it's usually smaller, and in an alloy it also counts how the atoms share the space.", "Our own script averages the atoms' charges, and gives any maximum of the density on a bond between two like atoms of a non-metal or metalloid to those atoms.", "Electrons between the atoms, as in an electride, count as an atom's unless the density has a maximum there.", "The remaining notes are on the crystal's structure and ground state.", "Without a U, r²SCAN can turn an insulating oxide or halide with moments into a metal.", "r²SCAN can give a metal moments that are too large, or that the real one lacks, and can choose the wrong order."], "caution": "The crystal's structure or ground state is in some doubt; see the notes after the results.", "values": {"mean_charges_e": {"Sr": 1.62, "Y": 2.17, "Rh": 1.86, "O": -1.21}, "mean_basin_volumes_Å3": {"Sr": 16.5, "Y": 11.8, "Rh": 10.0, "O": 13.6}}, "structure": {"cell": {"a": 5.766, "b": 5.789, "c": 9.951, "beta": 124.95}, "sites": [["Sr", "4e", 0.2585, 0.0329, 0.7512], ["Y", "2a", 0, 0, 0], ["Rh", "2d", 0.5, 0, 0.5], ["O", "4e", 0.1967, 0.0145, 0.2661], ["O", "4e", 0.2684, 0.7011, 0.0361], ["O", "4e", 0.339, 0.23, 0.0376]], "relaxed_in": "r²SCAN", "starting_structure": "a calculated one from the Alexandria database"}, "ground_state": {"method": "r²SCAN", "program": "our DFT code", "energy_above_hull_meV_per_atom": 0, "magnetic_order": "ferromagnetic"}, "notes_on_the_results": {"notes": ["The remaining notes are on the crystal's structure and ground state.", "The ground state leaves out spin–orbit coupling, which is strong on Rh, and can change or remove the moments, and with them the order and any gap."]}, "run_times": {"this_property": ["Our DFT code, r²SCAN single point with Bader charges (20 atoms, 400 k-points, spin-polarised): 62 s on 16 vCPUs (AMD EPYC)."]}}